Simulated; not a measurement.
{"formula": "Sc4CoPt3", "space_group": "I4/mmm", "property": "electric field gradients and quadrupole couplings", "method": {"name": "r²SCAN", "program": "dft", "known_error": "These runs use the DFT code's usual PAW data, as the ground state did."}, "notes": ["The gradients are for atoms at rest. Vzz is the tensor's principal value of largest size. A coupling is the size of eQVzz/h, for the isotope's tabulated quadrupole moment Q (Stone, IAEA, INDC(NDS)-0833, 2021). A site's number counts its element's sites in the structure's order.", "Spin–orbit coupling is left out, which can move the gradients at and beside Pt. In our tests it moved some heavy elements' by next to nothing, and Bi's in Bi₂Se₃ by over half.", "The gradients are those of the magnetic state, whose order, uneven filling of the orbitals or slight distortion can give a site a gradient or an asymmetry that the structure's symmetry forbids. Where it makes a site's atoms differ, the largest is given. An NQR line leaves out the hyperfine field of that order, which would split it.", "The remaining notes are on the crystal's structure and ground state.", "r²SCAN puts the magnetic metals Cr, Fe and Co too low in energy beside many of their compounds, so one that has been made can seem unstable, most of all where that element is among its competing phases.", "r²SCAN can give a metal moments that are too large, or that the real one lacks, and can choose the wrong order."], "caution": "Some of these results are doubtful; see the notes after them.", "structure": {"cell": {"a": 4.614, "c": 13.042}, "sites": [["Sc", "8g", 0, 0.5, 0.1235], ["Co", "2a", 0, 0, 0], ["Pt", "2b", 0, 0, 0.5], ["Pt", "4e", 0, 0, 0.2385]], "relaxed_in": "r²SCAN", "starting_structure": "a guess, made by putting other elements into another crystal's structure, and relaxing or resizing it with learned potentials"}, "values": {"sites": {"Sc": {"Vzz_1e21_V_per_m2": -0.86, "asymmetry": 0.26, "isotope": "45Sc", "quadrupole_coupling_size_MHz": 4.57, "highest_NQR_line_MHz": 0.972}, "Co": {"Vzz_1e21_V_per_m2": -0.58, "asymmetry": 0.0, "isotope": "59Co", "quadrupole_coupling_size_MHz": 5.87, "highest_NQR_line_MHz": 1.26}, "Pt1": {"Vzz_1e21_V_per_m2": 12.9, "asymmetry": 0.0, "Vzz_axis": "along c"}, "Pt2": {"Vzz_1e21_V_per_m2": -7.59, "asymmetry": 0.0, "Vzz_axis": "along c"}}}, "ground_state": {"method": "r²SCAN", "program": "dft", "energy_above_hull_meV_per_atom": 4, "magnetic_order": "ferromagnetic"}, "notes_on_the_results": {"notes": ["At Pt2, a coarser mesh of k-points changes the gradient by 7%.", "By Löwdin's projections in the DFT code, Pt1's d orbitals hold 8.98 electrons, and dxy + dx²−y² − (dxz + dyz)/2 − dz² is −0.04, with z along the axis of Vzz; Pt2's d orbitals hold 9.04 electrons, and dxy + dx²−y² − (dxz + dyz)/2 − dz² is +0.01, with z along the axis of Vzz. These counts move charge from anions to cations, so they compare only between sites with like neighbours, and to about 0.03 electron. A positive imbalance makes Vzz more positive, but uneven p orbitals, which aren't counted, often outweigh it.", "The gradient at Pt1 and Pt2 is what is left of large parts that cancel.", "At Sc and Co, a coarser mesh of k-points may change the gradient by up to a quarter, or by 0.04 × 10²¹ V/m² where it is small.", "We haven't compared a gradient at Pt1 and Pt2 with measurement, so the known error doesn't cover it."]}, "run_times": {"this_property": ["r²SCAN single point with electric field gradients (8 atoms, 3,087 k-points, spin-polarised): 88 s on 16 vCPUs (Intel Xeon).", "r²SCAN single point with electric field gradients on a coarser k-mesh as a check (8 atoms, 1,600 k-points, spin-polarised): 1.9 min on 4 vCPUs (Intel Xeon).", "r²SCAN single point (8 atoms, 1,024 k-points, spin-polarised): 31 s on 16 vCPUs (AMD EPYC).", "Together these used 39 vCPU-minutes."]}}